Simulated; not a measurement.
{"stack_from_the_bottom_up": "RuAl(110) | WSi2(110)", "subject": "The electrical resistance and the adhesion of a clean, sharp join of two conductors, as at the floor of a via in a chip's wiring.", "series": ["Sharp joins with RuAl(110) (what changes is the other conductor, and with it the match of the lattices)", "Sharp joins with WSi2(110) (what changes is the other conductor, and with it the match of the lattices)"], "method": {"structure": "Plane-wave PAW r²SCAN in our DFT code, at 0 K, with a smooth cutoff centred on 450 eV and no spin–orbit coupling. The slab has 230 atoms and 140 Å², with vacuum beyond it and a dipole correction. Its crystals share one plane lattice, at which each bulk was relaxed along the normal. Each lead's outer planes keep that bulk's spacing, and the upper ones move as one block. The rest was relaxed with 6 k-points in the plane and 0.2 eV of Gaussian smearing, without spin.", "search": "The learned potentials PET-MAD-XS and PET-MAD proposed forms, in 360 relaxations and short anneals. Those varied each crystal's translation and twin, and the number of each lead's atoms at its face (by whole formula units), which come from or go to its bulk. 2 of 2 independent searches ended within 0.01 J/m² of PET-MAD's lowest. r²SCAN relaxed 7 forms, and the lowest that kept both leads' crystals whole is given. The faces, their terminations and orientation, and the repeat were chosen, and not searched. The interfaces were kept sharp, so mixing and reaction weren't tried.", "resistance": "Landauer transmission at zero bias between two semi-infinite perfect crystals, from plane-wave PAW DFT in our DFT code, in r²SCAN, PBEsol, LAK (the meta-GGA of Lebeda, Aschebrock and Kümmel) and PBEsol+SOC (with spin–orbit coupling), all on one structure. The junction's potential comes from a slab of 460 atoms, with about 15 Å or more of each crystal, k-points that span 38 Å or more, a Gaussian smearing of 0.1 eV and no search for lower electronic states. Each crystal's potential comes from a bulk run of its own. The plane waves fade out smoothly around 450 eV in r²SCAN, 360 eV in PBEsol, 570 eV in LAK and 360 eV in PBEsol+SOC. The conductance per area, G, is averaged over the electrons' energies at 300 K, with the atoms at rest, and is summed over 38 inequivalent k-points in r²SCAN, on a fixed mesh of 12×6. With G₁ and G₂ the perfect crystals' ballistic conductances, the specific resistance is 1/G − (1/G₁ + 1/G₂)/2, a formula that takes the arriving electrons' directions to be randomised. 1 fΩ m² is 10⁻¹⁵ Ω m².", "adhesion": "The work of adhesion parts two materials. A bare lead is left with a perfect, pure face, for which any atoms come from or go to its bulk. Each half keeps the stack's plane lattice, and was shaken and relaxed by r²SCAN, with no search for reconstructions. The energies are single points with 14 k-points and 0.15 eV of smearing, extrapolated to none, each with a search for lower electronic states, which tries other magnetic orders in r²SCAN only. PBEsol and RPBE use r²SCAN's structures, scaled evenly to their own mean volume of the two leads."}, "checks_and_errors": {"resistance": "This method missed its lab check. On sharp joins of 27 pairs of elemental metals, the main method differed from the resistances measured in cold, mostly sputtered multilayers by a factor of 1.8 on average, with 16 too high, and several off by over threefold. A magnet counted by a quarter of the sum of its two spins' resistances. Without the 4 pairs that mix most in those samples the mean factor was 1.6. Where two pairs' measurements differ by over 75%, it ordered them rightly 83% of the time. Through a layer of h-BN it was many orders of magnitude under the one measurement, whose transferred sheet may not have been in clean contact. We found no usable measurement for a conducting liner, a residue or a compound's join. As a second code, SIESTA with TBtrans repeated 88 of our smaller junctions in PBEsol, on the same structures and by the same formula. Of those, 53 had a liner or residue, and 81 were drawn at random. It gave no result on 2 more. It hadn't finished 2 more. Our DFT code's whole resistance differed from SIESTA's by a median 1.9%, and by at most 17%.", "adhesion": "Works of adhesion missed our lab check, on 12 similar pairs, nearly all with Cu. Clean cells at 0 K differed from the measurements, most of which were made hot, by 99% of their size on average (10 too high).", "our_tests_of_these_stacks": "In 12 stacks, longer leads with refined k-points moved the resistance by under 4%, but by 9% through graphene. In eight, denser k-points moved the work by under 1%. Relaxing 4 Å more of each lead moved the work by up to 3%, and the resistance by up to 4% in six joins and by 5, 9 and 21% through three crystalline films. In 12 joins drawn at random, a search of twice the effort from another seed found a form over 0.01 J/m² lower once, by 0.02 J/m². Another orientation can change both values far more. ", "limits": "A real join is often rough, mixed or contaminated. A small repeat has no widely spaced misfit dislocations, and fixes the crystals' orientation and strain."}, "layers_in_r²SCAN": {"lower RuAl": {"crystal": "CsCl type", "surface_cells": 11, "principal_strains_in_the_plane_percent": [2.1, -0.8], "strain_along_the_normal_percent": -0.3}, "upper WSi2": {"crystal": "C11b", "surface_cells": 8, "principal_strains_in_the_plane_percent": [0.8, -2.0], "strain_along_the_normal_percent": 0.3, "least_angle_between_its_closest_rows_and_those_of_the_crystal_below_deg": 13}, "atoms_added_to_the_lower_and_the_upper_lead's_perfect_face": [0, 0]}, "resistance": {"by_method": {"r²SCAN": {"specific_resistance_fOhm_m2": 9.99, "conductance_per_fOhm_m2": 0.0702, "perfect_crystal's_ballistic_conductance_per_fOhm_m2": {"lower RuAl": 1.35, "upper WSi2": 0.129}, "percent_of_channels_reflected": {"lower RuAl": 94.8, "upper WSi2": 45.4}, "percent_that_must_reflect_for_want_of_a_channel_at_the_same_wavevector_of_this_cell": {"lower RuAl": 90.0, "upper WSi2": 0.0}, "change_in_the_resistance_on_every_other_k_point_percent": 2.8}, "PBEsol": {"specific_resistance_fOhm_m2": 9.28, "conductance_per_fOhm_m2": 0.07476, "perfect_crystal's_ballistic_conductance_per_fOhm_m2": {"lower RuAl": 1.35, "upper WSi2": 0.134}, "percent_of_channels_reflected": {"lower RuAl": 94.5, "upper WSi2": 44.3}, "percent_that_must_reflect_for_want_of_a_channel_at_the_same_wavevector_of_this_cell": {"lower RuAl": 90.0, "upper WSi2": 0.0}, "change_in_the_resistance_on_every_other_k_point_percent": 2.0}, "LAK": {"specific_resistance_fOhm_m2": 10.6, "conductance_per_fOhm_m2": 0.06701, "perfect_crystal's_ballistic_conductance_per_fOhm_m2": {"lower RuAl": 1.34, "upper WSi2": 0.126}, "percent_of_channels_reflected": {"lower RuAl": 95.0, "upper WSi2": 47.0}, "percent_that_must_reflect_for_want_of_a_channel_at_the_same_wavevector_of_this_cell": {"lower RuAl": 91.0, "upper WSi2": 0.0}, "change_in_the_resistance_on_every_other_k_point_percent": 4.1}, "PBEsol+SOC": {"specific_resistance_fOhm_m2": 9.87, "conductance_per_fOhm_m2": 0.07057, "perfect_crystal's_ballistic_conductance_per_fOhm_m2": {"lower RuAl": 1.31, "upper WSi2": 0.128}, "percent_of_channels_reflected": {"lower RuAl": 94.6, "upper WSi2": 44.7}, "percent_that_must_reflect_for_want_of_a_channel_at_the_same_wavevector_of_this_cell": {"lower RuAl": 90.0, "upper WSi2": 0.0}, "change_in_the_resistance_on_every_other_k_point_percent": 1.0}}, "range_across_methods_as_percent_of_their_mean": 13.2, "what_it_adds_to_a_via_of_10_by_10_nm_in_r²SCAN_ohm": 99.9, "specific_resistance_if_the_join_scattered_every_electron_at_random_from_r²SCAN's_leads_fOhm_m2": 4.26}, "adhesion": {"lower RuAl | upper WSi2": {"work_of_adhesion_J_m2": {"r²SCAN": 3.84, "PBEsol": 4.07, "RPBE": 3.27}, "work_functions_of_the_parted_faces_in_r²SCAN_eV": {"lower half": 4.76, "upper half": 4.23}}}, "other_low_forms": [{"r²SCAN_energy_over_the_given_form_J_m2": 0.031, "r²SCAN_specific_resistance_fOhm_m2": 9.03, "doubts": ["Some of these results are doubtful; see the notes after them."], "notes_on_the_results": {"doubts": ["In r²SCAN: a crystal has few channels. "]}}], "with_copper_for_comparison": {"Cu(111) | RuAl(110)": {"specific_resistance_fOhm_m2": {"r²SCAN": 1.05, "PBEsol": 1.0, "LDA": 0.997}, "work_of_adhesion_J_m2": {"r²SCAN": 3.15, "PBEsol": 3.33, "RPBE": 2.43}, "notes": ["r²SCAN's resistance is with spin, and with moments of up to 0.3 μB at or near the join. Without spin the same structure has 1.02 fΩ m² (4% less). PBEsol and LDA lost those moments, which may be an artefact of r²SCAN, so the value without spin is the one to compare across methods."]}, "Cu(111) | WSi2(110)": {"specific_resistance_fOhm_m2": {"r²SCAN": 11.6, "PBEsol": 10.9, "LAK": 11.8, "PBEsol+SOC": 11.1}, "work_of_adhesion_J_m2": {"r²SCAN": 3.0, "PBEsol": 3.28, "RPBE": 2.36}}}, "bonds_and_charges_in_r²SCAN": {"lower RuAl | upper WSi2": {"spacing_of_the_two_first_layers_A": 2.3, "their_ranges_of_heights_A": [0.47, 0.38], "pairs_of_the_two_materials": {"Al-Si": {"shortest_A": 2.6, "within_2.78_A": {"per_nm2": 5.7, "mean_A": 2.64}}, "Al-W": {"shortest_A": 2.68, "within_3.19_A": {"per_nm2": 5.7, "mean_A": 2.82}}, "Ru-Si": {"shortest_A": 2.31, "within_3.07_A": {"per_nm2": 15.7, "mean_A": 2.6}}, "Ru-W": {"shortest_A": 2.54, "within_3.48_A": {"per_nm2": 14.3, "mean_A": 3.07}}}, "atoms_at_the_interface": {"lower RuAl": {"Al": {"atoms": 11, "mean_bader_charge_e": 2.01, "mean_hirshfeld_moment_muB": 0.0}, "Ru": {"atoms": 11, "mean_bader_charge_e": -1.69, "mean_hirshfeld_moment_muB": 0.0}}, "upper WSi2": {"W": {"atoms": 8, "mean_bader_charge_e": 0.0, "mean_hirshfeld_moment_muB": 0.0}, "Si": {"atoms": 16, "mean_bader_charge_e": 0.0, "mean_hirshfeld_moment_muB": 0.0}}}}, "the leads' deeper relaxed planes": {"lower RuAl": {"Al": {"atoms": 22, "mean_bader_charge_e": 2.09, "mean_hirshfeld_moment_muB": 0.0}, "Ru": {"atoms": 22, "mean_bader_charge_e": -2.25, "mean_hirshfeld_moment_muB": -0.02}}, "upper WSi2": {"W": {"atoms": 16, "mean_bader_charge_e": 0.09, "mean_hirshfeld_moment_muB": 0.0}, "Si": {"atoms": 32, "mean_bader_charge_e": -0.04, "mean_hirshfeld_moment_muB": 0.0}}}, "net_bader_charge_e_per_nm2": {"lower RuAl": -0.1, "upper WSi2": 0.1}}, "notes": ["In r²SCAN, PBEsol, LAK and PBEsol+SOC: a crystal has few channels. ", "r²SCAN found moments of up to 0.4 μB in the stack and 0.5 μB in the lower half, counting the slab's far faces. The other methods' single points lost them, so those moments may be an artefact of r²SCAN."], "structure": {"about": "The relaxed slab. Its first 44 atoms and its next 48 are perfect crystal, which the lower and the upper lead continue.", "cell_A": [[8.9892, 0.0, 0.0], [0.5519, 15.585, 0.0], [0.0, 0.0, 33.0]], "atoms_A": [["Al", 2.477, 0.708, 8.602], ["Al", 7.064, 14.877, 8.602], ["Al", 2.111, 13.46, 8.602], ["Al", 6.147, 12.043, 8.602], ["Al", 1.193, 10.626, 8.602], ["Al", 5.229, 9.209, 8.602], ["Al", 0.276, 7.793, 8.602], ["Al", 4.312, 6.376, 8.602], ["Al", 8.348, 4.959, 8.602], ["Al", 3.394, 3.542, 8.602], ["Al", 7.43, 2.125, 8.602], ["Ru", 0.918, 2.834, 8.602], ["Ru", 4.953, 1.417, 8.602], ["Ru", 0.0, 0.0, 8.602], ["Ru", 4.588, 14.168, 8.602], ["Ru", 8.624, 12.751, 8.602], ["Ru", 3.67, 11.335, 8.602], ["Ru", 7.706, 9.918, 8.602], ["Ru", 2.753, 8.501, 8.602], ["Ru", 6.788, 7.084, 8.602], ["Ru", 1.835, 5.667, 8.602], ["Ru", 5.871, 4.25, 8.602], ["Al", 0.459, 1.417, 6.5], ["Al", 4.495, 0.0, 6.5], ["Al", 9.082, 14.168, 6.5], ["Al", 4.129, 12.751, 6.5], ["Al", 8.165, 11.335, 6.5], ["Al", 3.211, 9.918, 6.5], ["Al", 7.247, 8.501, 6.5], ["Al", 2.294, 7.084, 6.5], ["Al", 6.33, 5.667, 6.5], ["Al", 1.376, 4.25, 6.5], ["Al", 5.412, 2.834, 6.5], ["Ru", 7.889, 3.542, 6.5], ["Ru", 2.935, 2.125, 6.5], ["Ru", 6.971, 0.708, 6.5], ["Ru", 2.57, 14.877, 6.5], ["Ru", 6.606, 13.46, 6.5], ["Ru", 1.652, 12.043, 6.5], ["Ru", 5.688, 10.626, 6.5], ["Ru", 0.735, 9.209, 6.5], ["Ru", 4.771, 7.793, 6.5], ["Ru", 8.806, 6.376, 6.5], ["Ru", 3.853, 4.959, 6.5], ["W", 5.407, 2.831, 24.043], ["W", 3.573, 14.519, 24.043], ["W", 1.188, 10.623, 24.043], ["W", 7.792, 6.727, 24.043], ["W", 3.297, 6.727, 24.043], ["W", 0.912, 2.831, 24.043], ["W", 8.068, 14.519, 24.043], ["W", 5.683, 10.623, 24.043], ["Si", 3.123, 1.528, 24.043], ["Si", 1.29, 13.217, 24.043], ["Si", 7.894, 9.321, 24.043], ["Si", 5.509, 5.425, 24.043], ["Si", 1.014, 5.425, 24.043], ["Si", 7.618, 1.528, 24.043], ["Si", 5.784, 13.217, 24.043], ["Si", 3.399, 9.321, 24.043], ["Si", 3.195, 4.133, 24.043], ["Si", 0.81, 0.236, 24.043], ["Si", 7.966, 11.925, 24.043], ["Si", 5.581, 8.029, 24.043], ["Si", 1.086, 8.029, 24.043], ["Si", 7.69, 4.133, 24.043], ["Si", 5.305, 0.236, 24.043], ["Si", 3.471, 11.925, 24.043], ["W", 4.214, 0.882, 26.32], ["W", 2.381, 12.571, 26.32], ["W", 8.984, 8.675, 26.32], ["W", 6.599, 4.779, 26.32], ["W", 2.105, 4.779, 26.32], ["W", 8.709, 0.882, 26.32], ["W", 6.875, 12.571, 26.32], ["W", 4.49, 8.675, 26.32], ["Si", 2.483, 15.165, 26.32], ["Si", 9.086, 11.269, 26.32], ["Si", 6.701, 7.373, 26.32], ["Si", 4.316, 3.477, 26.32], ["Si", 8.811, 3.477, 26.32], ["Si", 6.977, 15.165, 26.32], ["Si", 4.592, 11.269, 26.32], ["Si", 2.207, 7.373, 26.32], ["Si", 2.003, 2.184, 26.32], ["Si", 9.158, 13.873, 26.32], ["Si", 6.773, 9.977, 26.32], ["Si", 4.388, 6.081, 26.32], ["Si", 8.882, 6.081, 26.32], ["Si", 6.497, 2.184, 26.32], ["Si", 4.664, 13.873, 26.32], ["Si", 2.279, 9.977, 26.32], ["Al", 9.014, 14.247, 14.807], ["Al", 4.054, 12.701, 14.798], ["Al", 8.038, 11.415, 14.771], ["Al", 3.334, 9.836, 14.77], ["Al", 7.319, 8.55, 14.799], ["Al", 2.361, 7.004, 14.807], ["Al", 6.409, 5.654, 14.689], ["Al", 1.324, 4.242, 14.746], ["Al", 5.411, 2.833, 14.737], ["Al", 0.508, 1.424, 14.746], ["Al", 4.412, 0.012, 14.689], ["Ru", 6.782, 0.713, 15.113], ["Ru", 2.564, 14.9, 15.12], ["Ru", 6.522, 13.512, 14.923], ["Ru", 1.537, 11.956, 15.007], ["Ru", 5.686, 10.626, 15.158], ["Ru", 0.847, 9.295, 15.008], ["Ru", 4.853, 7.738, 14.923], ["Ru", 8.811, 6.351, 15.119], ["Ru", 4.039, 4.952, 15.113], ["Ru", 7.856, 3.372, 15.096], ["Ru", 2.965, 2.293, 15.097], ["Al", 7.014, 14.917, 12.786], ["Al", 2.061, 13.449, 12.856], ["Al", 6.101, 12.029, 12.815], ["Al", 1.193, 10.626, 12.735], ["Al", 5.273, 9.222, 12.816], ["Al", 0.324, 7.802, 12.856], ["Al", 4.36, 6.335, 12.786], ["Al", 8.359, 4.929, 12.842], ["Al", 3.391, 3.562, 12.797], ["Al", 7.431, 2.105, 12.797], ["Al", 2.463, 0.737, 12.842], ["Ru", 4.928, 1.436, 12.754], ["Ru", 8.974, -0.003, 12.806], ["Ru", 4.524, 14.155, 12.772], ["Ru", 8.574, 12.792, 12.8], ["Ru", 3.631, 11.319, 12.804], ["Ru", 7.744, 9.933, 12.805], ["Ru", 2.8, 8.459, 12.799], ["Ru", 6.851, 7.097, 12.773], ["Ru", 1.849, 5.67, 12.806], ["Ru", 5.894, 4.23, 12.753], ["Ru", 0.917, 2.833, 12.784], ["Al", 4.483, -0.005, 10.676], ["Al", 9.065, 14.174, 10.682], ["Al", 4.119, 12.733, 10.681], ["Al", 8.166, 11.342, 10.685], ["Al", 3.209, 9.91, 10.685], ["Al", 7.256, 8.519, 10.681], ["Al", 2.31, 7.078, 10.682], ["Al", 6.34, 5.672, 10.676], ["Al", 1.386, 4.252, 10.684], ["Al", 5.412, 2.833, 10.659], ["Al", 0.448, 1.415, 10.684], ["Ru", 2.925, 2.118, 10.694], ["Ru", 6.967, 0.709, 10.697], ["Ru", 2.554, 14.878, 10.714], ["Ru", 6.588, 13.459, 10.702], ["Ru", 1.647, 12.062, 10.696], ["Ru", 5.688, 10.626, 10.707], ["Ru", 0.739, 9.19, 10.696], ["Ru", 4.788, 7.793, 10.703], ["Ru", 8.821, 6.374, 10.714], ["Ru", 3.856, 4.958, 10.697], ["Ru", 7.898, 3.549, 10.694], ["W", 8.945, 8.614, 17.284], ["W", 6.609, 4.819, 17.232], ["W", 4.208, 0.844, 17.233], ["W", 2.424, 12.634, 17.284], ["W", 6.925, 12.514, 17.265], ["W", 4.444, 8.734, 17.264], ["W", 2.086, 4.838, 17.243], ["W", 8.732, 0.825, 17.242], ["Si", 6.689, 7.35, 17.083], ["Si", 4.239, 3.473, 17.073], ["Si", 2.488, 15.203, 17.408], ["Si", 9.118, 11.224, 17.131], ["Si", 4.588, 11.293, 17.195], ["Si", 2.189, 7.422, 17.38], ["Si", 8.872, 3.58, 17.195], ["Si", 6.948, 15.026, 17.026], ["Si", 6.78, 9.955, 17.195], ["Si", 4.421, 6.222, 17.027], ["Si", 1.946, 2.083, 17.194], ["Si", 9.178, 13.825, 17.381], ["Si", 4.681, 13.899, 17.086], ["Si", 2.252, 10.025, 17.131], ["Si", 8.881, 6.045, 17.408], ["Si", 6.579, 2.191, 17.074], ["W", 7.778, 6.729, 19.536], ["W", 5.408, 2.831, 19.436], ["W", 3.59, 14.519, 19.536], ["W", 1.189, 10.624, 19.502], ["W", 5.684, 10.624, 19.503], ["W", 3.3, 6.721, 19.526], ["W", 0.914, 2.831, 19.488], ["W", 8.068, 14.527, 19.526], ["Si", 5.49, 5.426, 19.433], ["Si", 3.138, 1.541, 19.458], ["Si", 1.296, 13.211, 19.545], ["Si", 7.883, 9.323, 19.5], ["Si", 3.394, 9.331, 19.507], ["Si", 1.021, 5.419, 19.536], ["Si", 7.609, 1.531, 19.43], ["Si", 5.794, 13.22, 19.473], ["Si", 5.575, 8.028, 19.472], ["Si", 3.208, 4.132, 19.43], ["Si", 0.806, 0.243, 19.536], ["Si", 7.974, 11.916, 19.507], ["Si", 3.485, 11.925, 19.5], ["Si", 1.083, 8.037, 19.545], ["Si", 7.679, 4.122, 19.458], ["Si", 5.327, 0.237, 19.433], ["W", 6.596, 4.777, 21.763], ["W", 4.218, 0.884, 21.763], ["W", 2.382, 12.567, 21.787], ["W", 8.984, 8.68, 21.787], ["W", 4.49, 8.677, 21.778], ["W", 2.109, 4.772, 21.775], ["W", 8.706, 0.89, 21.775], ["W", 6.877, 12.57, 21.779], ["Si", 4.32, 3.476, 21.737], ["Si", 2.487, 15.169, 21.772], ["Si", 9.084, 11.27, 21.774], ["Si", 6.689, 7.375, 21.778], ["Si", 2.207, 7.371, 21.777], ["Si", 8.806, 3.476, 21.759], ["Si", 6.974, 15.174, 21.769], ["Si", 4.593, 11.272, 21.767], ["Si", 4.393, 6.073, 21.769], ["Si", 2.009, 2.186, 21.759], ["Si", 9.16, 13.876, 21.777], ["Si", 6.773, 9.975, 21.767], ["Si", 2.282, 9.977, 21.774], ["Si", 8.879, 6.078, 21.772], ["Si", 6.495, 2.186, 21.737], ["Si", 4.677, 13.872, 21.778]]}, "run_times": ["r²SCAN relaxation of a bulk crystal, in our DFT code, 2 runs (2 to 3 atoms): 8 to 17 s each on 16 vCPUs (AMD EPYC).", "r²SCAN relaxation of the bulk crystals on their common plane lattice, in our DFT code (3 atoms): 96 s on 16 vCPUs (Intel Xeon).", "search for the stack's forms with the learned potentials PET-MAD-XS and PET-MAD, 2 runs (230 atoms): 1,119 to 1,129 s each on 16 vCPUs (Intel Xeon).", "r²SCAN relaxation of the stack, in our DFT code, 7 runs (227 to 230 atoms): 249 to 3,199 s each on 32 vCPUs (AMD EPYC, Intel Xeon).", "r²SCAN single point of a strained bulk crystal, in our DFT code, 2 runs (2 to 3 atoms): 44 to 111 s each on 16 vCPUs (AMD EPYC, Intel Xeon).", "r²SCAN single point, in our DFT code, 5 runs (110 to 230 atoms): 35 to 136 s each on one H100.", "r²SCAN relaxation of one of the parted halves, in our DFT code, 3 runs (110 to 120 atoms): 12 to 16 s each on one H100.", "PBEsol relaxation of a bulk crystal, in our DFT code, 2 runs (2 to 3 atoms): 9 to 21 s each on 16 vCPUs (AMD EPYC).", "PBEsol single point, in our DFT code, 3 runs (110 to 230 atoms): 16 to 28 s each on one H100.", "RPBE relaxation of a bulk crystal, in our DFT code, 2 runs (2 to 3 atoms): 11 to 21 s each on 16 vCPUs (AMD EPYC).", "RPBE single point, in our DFT code, 3 runs (110 to 230 atoms): 18 to 31 s each on one H100.", "r²SCAN transmission in our DFT code, 2 runs (460 atoms): 226 to 258 s each on one H100.", "PBEsol transmission in our DFT code (460 atoms): 188 s on one H100.", "LAK transmission in our DFT code (460 atoms): 567 s on one H100.", "PBEsol+SOC transmission in our DFT code (460 atoms): 2,051 s on one H100."]}